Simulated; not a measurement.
{"formula": "Sr2YScSe4", "space_group": "P2/m", "property": "electric field gradients and quadrupole couplings", "method": {"name": "r²SCAN+rVV10", "program": "dft", "known_error": "In our tests on 74 crystals, 83 quadrupole couplings of various elements lay typically 10% from the measured ones, and within 25% four times in five, though small ones can be far off."}, "notes": ["The gradients are for atoms at rest. Vzz is the tensor's principal value of largest size. A coupling is the size of eQVzz/h, for the isotope's tabulated quadrupole moment Q (Stone, IAEA, INDC(NDS)-0833, 2021). A site's number counts its element's sites in the structure's order."], "caution": "Some of these results are doubtful; see the notes after them.", "structure": {"cell": {"a": 7.147, "b": 4.125, "c": 7.319, "beta": 109.04}, "sites": [["Sr", "1a", 0, 0, 0], ["Sr", "1e", 0.5, 0.5, 0], ["Y", "1f", 0, 0.5, 0.5], ["Sc", "1g", 0.5, 0, 0.5], ["Se", "2m", 0.2491, 0, 0.7271], ["Se", "2n", 0.266, 0.5, 0.2776]], "relaxed_in": "r²SCAN+rVV10", "starting_structure": "a calculated one from the Alexandria database"}, "values": {"sites": {"Sr1": {"Vzz_1e21_V_per_m2": -1.39, "asymmetry": 0.08, "isotope": "87Sr", "quadrupole_coupling_size_MHz": 10.2, "highest_NQR_line_MHz": 1.7}, "Sr2": {"Vzz_1e21_V_per_m2": -1.67, "asymmetry": 0.21, "isotope": "87Sr", "quadrupole_coupling_size_MHz": 12.3, "highest_NQR_line_MHz": 2.04}, "Y": {"Vzz_1e21_V_per_m2": 0.5, "asymmetry": 0.77}, "Sc": {"Vzz_1e21_V_per_m2": -0.17, "asymmetry": 0.63, "Vzz_axis": "at 56° to its shortest bond (to Se)", "isotope": "45Sc", "quadrupole_coupling_size_MHz": 0.928, "highest_NQR_line_MHz": 0.191}, "Se1": {"Vzz_1e21_V_per_m2": 2.55, "asymmetry": 0.11}, "Se2": {"Vzz_1e21_V_per_m2": -2.52, "asymmetry": 0.34}}}, "ground_state": {"method": "r²SCAN+rVV10", "program": "dft", "energy_above_hull_meV_per_atom": 57, "magnetic_order": "none"}, "notes_on_the_results": {"notes": ["At Sc, a coarser mesh of k-points changes the gradient by 14%.", "At Sr1, Sr2, Y, Se1 and Se2, a coarser mesh of k-points may change the gradient by up to a quarter, or by 0.04 × 10²¹ V/m² where it is small."]}, "run_times": {"this_property": ["r²SCAN+rVV10 single point with electric field gradients, 2 runs (8 atoms): 22 s (972 k-points) and 39 s (1,936 k-points) on 16 vCPUs (AMD EPYC)."]}}